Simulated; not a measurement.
{"formula": "BaMoO3(SeO3)", "space_group": "P2_1/c", "property": "orbital make-up of the electronic states", "method": {"name": "r²SCAN, with Löwdin's projections of the states", "program": "our DFT code", "known_error": "In our tests on 61 crystals, our DFT code and VASP agreed within 0.05 eV on a centre and 1 point on a share nine times in ten, but another choice of orbitals often changes a share by 10 to 60% of itself, and typically moves a centre by 0.1 eV, or by 0.3 for an early metal's d and 0.7 for a metal's p."}, "notes": ["Our DFT code projects the states on free atoms' orbitals, made orthogonal by Löwdin's method, and our own script averages over energy, so counts and shares are approximate.", "A shell's centre is the mean energy of the middle 80% of its filled states, over all its element's atoms, and its marks are the means around their 10% and 90% points. Its count includes its share of the bonds, so a formally empty shell has one too.", "What a shell has below the lowest energy that is counted, as in the 2s bands of N, O and F, is left out, so its count can be short.", "Energies are from the valence-band top, and states are counted down to −12 eV, or −17 for Ba 5p. A shell may have gaps between its marks, so its centre is a mean and needn't be a level. Weight in a distant band can pull a mark far out, and the centre too.", "The shares of the highest filled and the lowest empty state are means over any states that are degenerate with them. Those within 0.3 eV can differ, since a flatter band nearby can outweigh that state.", "The rest of the states lies in shells that aren't named, such as most elements' outer s, or in no orbital, as between the atoms. Most metals' empty p shells aren't projected on, so their neighbours' counts and shares take in part of that weight.", "The empty d shell of Ba is projected on for the shares, and not for the counts.", "The d shell of Ba is wide enough to take in part of the neighbours' states, so its weight in the filled states can be too high.", "These states are calculated without spin–orbit coupling, which would split Ba 5p and Se 4p.", "The remaining notes are on the crystal's structure and ground state.", "In a wide-gap oxide of Ti, V, Nb, Ta, Mo or W, the gap in r²SCAN is typically 0 to 15% below the measured edge of absorption, by our tests."], "values": {"filled_shells": {"Ba 5p": {"electrons_per_atom": 5.9, "centre_eV": -10.38, "lower_mark_eV": -10.7, "upper_mark_eV": -9.6}, "Mo 4d": {"electrons_per_atom": 3.4, "centre_eV": -3.89, "lower_mark_eV": -5.6, "upper_mark_eV": -2.7}, "Se 4p": {"electrons_per_atom": 2.1, "centre_eV": -4.65, "lower_mark_eV": -6.2, "upper_mark_eV": -0.9}, "O 2p": {"electrons_per_atom": 4.9, "centre_eV": -2.34, "lower_mark_eV": -5.3, "upper_mark_eV": -0.6}}, "shares_within_0.3_eV_of_the_valence_band_top_percent": {"O 2p": 82, "Se 4p": 7, "Mo 4d": 1, "Ba 5d": 1, "the rest": 8}, "shares_within_0.3_eV_of_the_conduction_band_bottom_percent": {"Mo 4d": 55, "O 2p": 30, "Se 4p": 5, "Ba 5d": 3, "the rest": 7}, "shares_of_the_highest_filled_state_percent": {"O 2p": 80, "Se 4p": 8, "Mo 4d": 2, "Ba 5d": 1, "the rest": 9}, "shares_of_the_lowest_empty_state_percent": {"Mo 4d": 52, "O 2p": 29, "Se 4p": 9, "Ba 5d": 2, "the rest": 8}}, "structure": {"cell": {"a": 6.274, "b": 10.217, "c": 8.399, "beta": 95.21}, "sites": [["Ba", "4e", 0.2335, 0.1906, 0.0124], ["Mo", "4e", 0.2731, 0.5793, 0.2319], ["Se", "4e", 0.2084, 0.6025, 0.8243], ["O", "4e", 0.0611, 0.0173, 0.2254], ["O", "4e", 0.0834, 0.7388, 0.7409], ["O", "4e", 0.1058, 0.6137, 0.0043], ["O", "4e", 0.3114, 0.088, 0.6982], ["O", "4e", 0.3163, 0.5894, 0.4414], ["O", "4e", 0.4927, 0.153, 0.3258]], "relaxed_in": "r²SCAN", "starting_structure": "a calculated one from the Materials Project"}, "ground_state": {"method": "r²SCAN", "program": "our DFT code", "energy_above_hull_meV_per_atom": 0, "magnetic_order": "none"}, "notes_on_the_results": {"notes": ["The highest energy at which Ba 5p holds most of the states is −10.02 eV, and the next band begins 3.75 eV above that."]}, "run_times": {"this_property": ["Our DFT code, r²SCAN single point with density of states, 2 runs (36 atoms, 36 k-points, 378-point k-mesh for the density of states): 91 s to 1.7 min each on 16 vCPUs (AMD EPYC).", "Of these, the runs added for the analysis of the shells (methods run: r²SCAN) used 24 vCPU-minutes.", "Of these, the runs added for the analysis of the band edges (methods run: r²SCAN) used 27 vCPU-minutes.", "A calculation may also rest on runs that weren't added for it."]}}